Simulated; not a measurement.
{"formula": "LiSnSbCl6", "space_group": "P312", "property": "orbital make-up of the electronic states", "method": {"name": "r²SCAN+rVV10, with Löwdin's projections of the states", "program": "our DFT code", "known_error": "In our tests on 61 crystals, our DFT code and VASP agreed within 0.05 eV on a centre and 1 point on a share nine times in ten, but another choice of orbitals often changes a share by 10 to 60% of itself, and typically moves a centre by 0.1 eV, or by 0.3 for an early metal's d and 0.7 for a metal's p."}, "notes": ["Our DFT code projects the states on free atoms' orbitals, made orthogonal by Löwdin's method, and our own script averages over energy, so counts and shares are approximate.", "A shell's centre is the mean energy of the middle 80% of its filled states, over all its element's atoms, and its marks are the means around their 10% and 90% points. Its count includes its share of the bonds, so a formally empty shell has one too.", "Energies are from the valence-band top, and states are counted down to −17 eV. A shell may have gaps between its marks, so its centre is a mean and needn't be a level. Weight in a distant band can pull a mark far out, and the centre too.", "The shares of the highest filled and the lowest empty state are means over any states that are degenerate with them. Those within 0.3 eV can differ, since a flatter band nearby can outweigh that state.", "The rest of the states lies in shells that aren't named, such as most elements' outer s, or in no orbital, as between the atoms. Most metals' empty p shells aren't projected on, so their neighbours' counts and shares take in part of that weight.", "These states are calculated without spin–orbit coupling, which would split Sb 5p and Sn 5p.", "The remaining notes are on the crystal's structure and ground state.", "The gap of a halide in r²SCAN+rVV10 is typically 25 to 35% too narrow, by our tests.", "With spin–orbit coupling a gap in r²SCAN+rVV10 is usually too narrow, so it needn't be nearer the real one than the gap without."], "structure": {"cell": {"a": 6.624, "c": 6.169}, "sites": [["Li", "1a", 0, 0, 0], ["Sn", "1d", "1/3", "2/3", 0.5], ["Sb", "1e", "2/3", "1/3", 0], ["Cl", "6l", 0.3223, 0.0145, 0.2407]], "relaxed_in": "r²SCAN+rVV10", "starting_structure": "a calculated one from the Alexandria database"}, "values": {"filled_shells": {"Sn 5s": {"electrons_per_atom": 1.9, "centre_eV": -5.0, "lower_mark_eV": -7.9, "upper_mark_eV": -0.7}, "Sn 5p": {"electrons_per_atom": 1.3, "centre_eV": null, "lower_mark_eV": null, "upper_mark_eV": -2.8}, "Sb 5s": {"electrons_per_atom": 2.0, "centre_eV": -7.73, "lower_mark_eV": -12.4, "upper_mark_eV": -0.8}, "Sb 5p": {"electrons_per_atom": 1.9, "centre_eV": null, "lower_mark_eV": null, "upper_mark_eV": -3.6}, "Cl 3p": {"electrons_per_atom": 5.5, "centre_eV": -3.07, "lower_mark_eV": -5.0, "upper_mark_eV": -1.7}}, "shares_within_0.3_eV_of_the_valence_band_top_percent": {"Cl 3p": 65, "Sn 5s": 18, "Sb 5s": 14, "Sb 5p": 1, "the rest": 2}, "shares_within_0.3_eV_of_the_conduction_band_bottom_percent": {"Sb 5p": 42, "Sn 5p": 32, "Cl 3p": 13, "the rest": 13}, "shares_of_the_highest_filled_state_percent": {"Cl 3p": 65, "Sn 5s": 19, "Sb 5s": 15, "the rest": 2}, "shares_of_the_lowest_empty_state_percent": {"Sb 5p": 42, "Sn 5p": 36, "Cl 3p": 10, "the rest": 12}}, "ground_state": {"method": "r²SCAN+rVV10", "program": "our DFT code", "energy_above_hull_meV_per_atom": 53, "magnetic_order": "none"}, "notes_on_the_results": {"notes": ["Part of Sn 5p lies far down, among the s bands, which pull its lower mark down to −15.4 eV, and can pull its centre too, which comes out at −5.66 eV, so neither is given as a value.", "Part of Sb 5p lies far down, among the s bands, which pull its lower mark down to −15.4 eV, and can pull its centre too, which comes out at −5.97 eV, so neither is given as a value."]}, "run_times": {"this_property": ["Our DFT code, r²SCAN+rVV10 single point with density of states (9 atoms, 100 k-points, 900-point k-mesh for the density of states): 31 s on 16 vCPUs (Intel Xeon)."]}}